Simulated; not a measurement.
{"formula": "La3AgSiSe7", "space_group": "P6_3", "property": "point defect", "of": {"defect": "Se on Si's site"}, "method": {"name": "HSE06 supercell at one k-point, with the atoms held where r²SCAN left them after a search in PBEsol, and corrected for its size", "program": "VASP 6.6.1, with our DFT code for the band gap and the permittivities, and pydefect 0.10.1 for the correction"}, "notes": ["Charges from +2 to −2 were calculated, in a supercell of 48 atoms whose images lie 10.9 Å apart. There, at one mean-value k-point, away from Γ, VASP relaxed 19 defect structures with PBEsol, and then, with r²SCAN, the best at each charge that the defect held. A relaxation stops, often at its first step in the second functional, once it is predicted to gain under 4 meV more in the first or 8 meV in the second, and that gain is counted. One that runs out of steps may have up to 50 meV left. The size correction (after Kumagai and Oba) uses a static permittivity of 15.5 to 16.1 by axis.", "Only the nearest neighbours are listed, so longer bonds may be left out.", "The remaining notes are on the crystal's structure and ground state.", "r²SCAN puts Cu's and Ag's filled d levels too high, so such a compound's gap is typically 0.6 to 1.1 eV too narrow, and can close."], "caution": "Some of these results are doubtful; see the notes after them.", "values": {"host_band_gap_eV": 2.36, "stable_charges": [2, 1, 0, -1, -2], "transition_levels": [{"charges": "+2/+1", "above_valence_band_eV": 0.28, "below_conduction_band_eV": 2.08}, {"charges": "+1/0", "above_valence_band_eV": 0.65, "below_conduction_band_eV": 1.7}, {"charges": "0/-1", "above_valence_band_eV": 1.55, "below_conduction_band_eV": 0.81}, {"charges": "-1/-2", "above_valence_band_eV": 1.59, "below_conduction_band_eV": 0.77}]}, "structure": {"cell": {"a": 10.9, "c": 6.103}, "sites": [["Ag", "2a", 0, 0, 0], ["La", "6c", 0.1247, 0.3578, 0.4606], ["Si", "2b", "1/3", "2/3", 0.8696], ["Se", "2b", "1/3", "2/3", 0.2381], ["Se", "6c", 0.0916, 0.266, 0.9745], ["Se", "6c", 0.1125, 0.5884, 0.7249]], "relaxed_in": "r²SCAN", "starting_structure": "a measured one from the Crystallography Open Database"}, "ground_state": {"method": "r²SCAN", "program": "our DFT code", "energy_above_hull_meV_per_atom": 0, "magnetic_order": "none"}, "notes_on_the_results": {"notes": ["VASP then ran HSE06 on five of the defect's structures and on the perfect cell, with the atoms held. Those are the states that were stable in r²SCAN or might become so, and the hybrid hasn't tested any other charge. The valence-band top is the perfect cell's highest level, moved by r²SCAN's step from its k-point to the true top, and the gap of 2.4 eV is HSE06's by our DFT code.", "As the Fermi level rises through the gap, the defect's charge goes from +2 to +1, then 0, then −1, then −2. (+2/+1) lies 0.28 eV above the valence-band top and 2.08 eV below the conduction-band bottom. (+1/0) lies 0.65 eV above the valence-band top and 1.70 eV below the conduction-band bottom. (0/−1) lies 1.55 eV above the valence-band top and 0.81 eV below the conduction-band bottom. (−1/−2) lies 1.59 eV above the valence-band top and 0.77 eV below the conduction-band bottom.", "Counting from the valence-band top, the study from r²SCAN's energies, in the same gap, has (+2/+1) at 0.21 eV; (+1/0) at 0.55 eV; (0/−1) at 1.50 eV; (−1/−2) at 1.58 eV.", "At a charge of +2, it has 4 Se at 2.37 to 2.51 Å, where Si had 4 Se at 2.25 to 2.29 Å. At a charge of +1, with one unpaired electron and 74% of the atoms' spin on four Se, it has 4 Se at 2.39 to 2.57 Å, where Si had 4 Se at 2.25 to 2.29 Å. At a charge of 0, it has 4 Se at 2.43 to 2.61 Å, where Si had 4 Se at 2.25 to 2.29 Å. At a charge of −1, with one unpaired electron and 74% of the atoms' spin on two Se, it has 3 Se at 2.44 to 2.61 Å, where Si had 4 Se at 2.25 to 2.29 Å (of which 1 Se is now 3.06 Å away), and lies 0.4 Å off the site. At a charge of −2, it has 3 Se at 2.48 to 2.55 Å, where Si had 4 Se at 2.25 to 2.29 Å (of which 1 Se is now 3.46 Å away), and lies 0.8 Å off the site.", "Much of the conduction-band bottom lies on La, whose 4f levels r²SCAN misplaces, so the defect's levels are less sure than usual. That near the valence-band top, and at so high a charge, (+2/+1) may not lie in the gap at all, given the error of the correction for the cell's size.", "The charge −1 is stable by only 0.02 eV, which is within this method's error, so it may not be stable at all.", "The remaining notes are on the crystal's structure and ground state.", "Its volume ends 8% larger than in the measured structure from which it began, which is beyond the usual error."], "on_the_method": {"known_error": "This sort of defect wasn't checked systematically, but donors' levels deeper than 0.1 eV were 0.3 eV from measured ones on average, and anion vacancies' 0.5 eV."}}, "run_times": {"this_property": ["Our DFT code, r²SCAN single point (24 atoms, 36 k-points): 45 s on 4 vCPUs (Intel Xeon).", "Our DFT code, HSE06 single point with band energies (24 atoms, 36 k-points, bands at 2 k-points): 6.8 min on 32 vCPUs (Intel Xeon).", "Our DFT code, r²SCAN single point with band energies (24 atoms, 45 k-points, bands at 4 k-points): 52 s on 4 vCPUs (Intel Xeon).", "Our DFT code, r²SCAN DFPT Γ-point phonons, permittivity and Born charges with their ground state (24 atoms, 45 k-points, further k-points of its own for the field's response): 3.1 min on 16 vCPUs (AMD EPYC).", "pydefect, finite-size charge corrections, 23 runs: 1 to 6 s each on 4 vCPUs (AMD EPYC), summing to 55 s.", "Its runs, timed or not, include those on the perfect crystal, and the semilocal search for the defect's structures."]}}